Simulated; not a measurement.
{"formula": "Tl3MnBr5", "space_group": "I4/mcm", "property": "magnetic ground state among collinear orders", "method": {"name": "r²SCAN+U+rVV10 (U = 1.7 eV on Mn)", "program": "dft", "known_error": "On oxides and halides with a U in our tests, it told rightly whether a magnet has a net moment or is an antiferromagnet in 158 of 184, missed measured ordered moments by 0.3 μB on average, and gave an order to 10 of 11 that really have none. Its competing phases and elements may have used any of our builds. Put on one zero, their energies agreed within 0.13 meV per atom in nine of ten, but about one magnetic run in fifty ended in another state."}, "notes": ["The moments are spins alone, and a site's is that within a sphere whose radius is about 0.4 of its atom's shortest bond.", "The values with spin–orbit coupling rest on a further run, with no atom moved and the spins started along c. All the others leave it out.", "In our tests on five chlorides and bromides, the gap in r²SCAN with a U was up to 1.5 eV too narrow.", "With spin–orbit coupling a gap in r²SCAN+U+rVV10 is usually too narrow, so it needn't be nearer the real one than the gap without."], "caution": "Some of these results are doubtful; see the notes after them.", "structure": {"cell": {"a": 8.466, "c": 15.711}, "sites": [["Tl", "4a", 0, 0, 0.25], ["Tl", "8h", 0.149, 0.649, 0], ["Mn", "4b", 0, 0.5, 0.25], ["Br", "4c", 0, 0, 0], ["Br", "16l", 0.1637, 0.6637, 0.349]], "relaxed_in": "r²SCAN+U+rVV10 (U = 1.7 eV on Mn)", "starting_structure": "a calculated one from the Alexandria database"}, "values": {"magnetic_order": "antiferromagnetic", "kind_of_order_is_decided_in_this_method": true, "net_moment_μB_per_formula_unit": 0.0, "site_moments_μB": {"Mn": [4.4, -4.4]}, "with_spin_orbit": {"sizes_of_spin_moments_μB": {"Mn": 4.4}}, "without_it_on_the_same_k_points": {"sizes_of_spin_moments_μB": {"Mn": 4.4}}, "list_of_orders": [{"order": "the ground state's order (spins opposed in all of the Mn–Mn pairs at 5.99 Å and all at 7.86 Å)", "energy_meV_per_magnetic_atom": -1.9}, {"order": "spins opposed in all of the Mn–Mn pairs at 5.99 Å and none at 7.86 Å", "energy_meV_per_magnetic_atom": -1.7}, {"order": "spins opposed in half of the Mn–Mn pairs at 5.99 Å and all at 7.86 Å", "energy_meV_per_magnetic_atom": -1.1}, {"order": "spins opposed in half of the Mn–Mn pairs at 5.99 Å and half at 7.86 Å", "energy_meV_per_magnetic_atom": -1.0}, {"order": "parallel spins", "energy_meV_per_magnetic_atom": 0}]}, "ground_state": {"method": "r²SCAN+U+rVV10", "program": "dft", "energy_above_hull_meV_per_atom": 26}, "notes_on_the_results": {"notes": ["By their coarse meshes of k-points, the list's energies can be several meV off.", "Spins are opposed in all of the Mn–Mn pairs at 5.99 Å and in all at 7.86 Å. The spins form alternating (101) layers, 3.7 Å apart.", "This is the lowest state found from seven collinear starts. The list's distances and energies, per Mn, are from rougher runs with fewer k-points, on the structure relaxed from parallel spins. With the full k-points, and relaxed only where that promised a gain, this state lies 1.8 meV per Mn below parallel spins. Relaxing this order promised next to no gain, so its structure is the one to which the parallel start relaxed. The list leaves out further states, from −0.9 up."]}}